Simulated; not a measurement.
{"material": "amorphous C₅₄H₄₆ at 2.393 g/cm³", "family": "covalent amorphous films", "design": {"base": "C", "second": "H", "second_percent": 46, "third": null, "third_percent": 0, "fourth": null, "fourth_percent": 0, "packing": 102}, "nominal_atomic_percent": {"C": 54.0, "H": 46.0}, "method": "Learned potentials (NEPs) cooled 6 melts of about 148 atoms (starting temperature 4000 K) at 8.8 to 35 K/ps, at the design's density. Of several coolings of each, the amorphous one of lowest energy was annealed by the learned potential PET-MAD. The amorphous ones were 5 from NEP89. r²SCAN+rVV10 then relaxed each glass's atoms at 0 K. Springs hindered gas molecules from forming while it was hot, and where there is Si they also hinder any O from bonding to C or H. The density is an input. So fast a quench leaves far more dangling bonds than a real film has, and the composition may really crystallise or unmix. VASP then calculated the cells in r²SCAN+rVV10 at one k-point, without spin. A cell counts as relaxed if no force is over 0.15 eV/Å. A learned potential proposes how the ions follow a strain or a field, and directions in which it slides are pinned. That can leave one cell's modulus a fifth too high. The moduli are Voigt's averages, an upper bound. Neighbours are counted within 0.4 Å of the sum of their covalent radii but not across four-membered rings, and their means are over the atoms other than hydrogen. The mean bond length averages each kind of bond's median, and leaves out bonds to hydrogen. The formation energy is from the elements' crystals and molecules, whose runs had their own cutoff and k-meshes, with no correction. The electrons' responses are plain r²SCAN's. The spectrum is of independent electrons on a finer mesh, with the empty bands raised by HSE06's shift. The index is at 633 nm, from ε∞ in a finite field, with that spectrum's dispersion. A defect's absorption can pull a cell's index below √ε∞.", "check_against_measurements": {"summary": "Against measurements on deposited films, at their measured densities, this method's mean error, and its root-mean-square error in a change, were: Young's modulus 15% high and 31% (9 cases, and 4 with no value); index 31% high and 76% (10 cases, and 7 with no value); dielectric constant κ 4% low and 23% (13 cases, and 1 with no value). Over amorphous materials of all sorts, they were 1% high and 2% for 50 bond lengths, and 1% high and 13% for 53 coordination numbers. The index did no better than predicting no change. No formation energy or thermal conductivity was compared.", "properties": {"Young's modulus": {"bar": "missed, with an error in a change of 31%, against a bar of 22% and 143% for predicting no change", "least_change_taken_as_resolved": "37%"}, "dielectric constant κ": {"bar": "missed, with an error in a change of 23%, against a bar of 15% and 40% for predicting no change", "least_change_taken_as_resolved": "27%"}, "mean bond length": {"bar": "missed, with an error in a change of 2.7% among films, against a bar of 2% and 22% for predicting no change", "least_change_taken_as_resolved": "4%"}, "mean coordination number": {"bar": "missed, with an error in a change of 13% (15% among films), against a bar of 10% and 69% for predicting no change", "least_change_taken_as_resolved": "17%"}}, "failed": {"refractive index": "an error in a change of 76%, against a bar of 3.5% and 18% for predicting no change"}}, "caution": "Some of these results are doubtful; see the notes after them.", "density_g_per_cm3": {"mean": 2.393, "standard_error": 0.0, "cells": 5}, "youngs_modulus_gpa": {"mean": 348.126, "standard_error": 11.454, "cells": 5}, "mean_coordination": {"mean": 3.792, "standard_error": 0.017, "cells": 5}, "mean_bond_length_angstrom": {"mean": 1.5, "standard_error": 0.002, "cells": 5}, "formation_energy_ev_per_atom": {"mean": 0.216, "standard_error": 0.007, "cells": 5}, "pressure_gpa": {"mean": 31.991, "standard_error": 1.096, "cells": 5}, "reuss_lower_bound_on_youngs_modulus_gpa": 337.736, "neighbours": {"C": {"C": {"number": 2.937, "median_distance_angstrom": 1.5}, "H": {"number": 0.855, "median_distance_angstrom": 1.077}}, "H": {"C": {"number": 1.003, "median_distance_angstrom": 1.077}}}, "notes_on_the_results": {"remarks": ["1 of the 6 melts ended with crystallites or stacked layers, and is left out.", "Cell 1 gave no response to a field. Its gap in r²SCAN is under 0.25 eV, which is too narrow for a finite field.", "Cell 2 gave no response to a field. Its ε∞ was very uneven or far too large, as a level in the gap can make it, and is left out.", "Cell 3 gave no response to a field. The electrons didn't reach self-consistency.", "Cell 4 gave no response to a field. Its gap in r²SCAN is under 0.25 eV, which is too narrow for a finite field.", "HSE06's highest filled and lowest empty levels at Γ, which may be a defect's, lie 0.35, 0.60, 0.98, 0.39 eV apart in the cells. It puts the six levels on each side of the gap 0.84 eV further apart, on average, than r²SCAN does."]}, "run_times": ["melt and quenches on learned NEPs in LAMMPS, and an anneal on PET-MAD-S 1.6, 6 runs (147 to 148 atoms): 9,344 to 12,452 s each on 4 vCPUs (AMD EPYC).", "r²SCAN+rVV10 relaxation in VASP, 5 runs (147 to 148 atoms): 277 to 862 s each on 16 vCPUs (AMD EPYC, Intel Xeon).", "r²SCAN response to a field in VASP, with no result, 3 runs: 173 to 2,237 s each on 16 vCPUs (AMD EPYC).", "r²SCAN+rVV10 elastic constants in VASP, 5 runs (147 to 148 atoms): 660 to 2,408 s each on 16 vCPUs (AMD EPYC, Intel Xeon).", "HSE06 levels in VASP, 4 runs (147 to 148 atoms): 81 to 290 s each on 16 vCPUs (AMD EPYC).", "r²SCAN optical spectrum in VASP, 4 runs (147 to 148 atoms): 308 to 1,602 s each on 16 vCPUs (AMD EPYC, Intel Xeon).", "r²SCAN response to a field in VASP (148 atoms): 991 s on 16 vCPUs (AMD EPYC).", "r²SCAN+rVV10 force constants in VASP (148 atoms): 412 s on 16 vCPUs (AMD EPYC)."]}